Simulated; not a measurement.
{"formula": "SrIn2Sn6", "space_group": "Cmmm", "property": "plasma frequency and Fermi velocity", "method": {"name": "r²SCAN", "program": "The DFT code and BoltzTraP2 26.3.1", "known_error": "In our tests on 28 metals, its plasma frequencies missed the measured ones by 13% in the median and were mostly too high, most of all in the magnets Fe and FeSn, at 1.7 and 2.6 times the measured."}, "notes": ["BoltzTraP2 interpolated the bands from 2511 irreducible k-points. The sums over the Fermi surface are at 300 K, without spin–orbit coupling. The plasma frequency is Drude's, unscreened. All electrons are taken to have one mean free path λ, which isn't calculated. Correlations that make electrons heavier are left out.", "The remaining notes are on the crystal's structure and ground state.", "r²SCAN puts grey tin, the reference for Sn, about 0.1 eV per atom too far below white tin, the metal (against the real difference in Mehl et al., arXiv:2010.07168). So a metal's formation energy can be about 0.1 eV too high for each Sn atom, as our fit to measured intermetallics also finds, with a wide scatter. That changes its energy above the hull only where elemental Sn is a competing phase."], "structure": {"cell": {"a": 11.213, "b": 13.836, "c": 3.297}, "sites": [["Sr", "2a", 0, 0, 0], ["In", "4i", 0, 0.3686, 0], ["Sn", "4h", 0.2943, 0, 0.5], ["Sn", "8q", 0.1447, 0.1878, 0.5]], "relaxed_in": "r²SCAN", "starting_structure": "a calculated one from the Alexandria database"}, "values": {"plasma_frequency_eV": 5.52, "rms_fermi_velocity_1e5_m_per_s": 9.13, "resistivity_times_mean_free_path_1e-16_ohm_m2": 16.0, "lowest_plasma_frequency_eV": 4.4, "highest_plasma_frequency_eV": 7.19, "resistivity_times_mean_free_path_along_best_axis_1e-16_ohm_m2": 10.5, "resistivity_times_mean_free_path_along_worst_axis_1e-16_ohm_m2": 22.4}, "ground_state": {"method": "r²SCAN", "program": "dft", "energy_above_hull_meV_per_atom": 167, "magnetic_order": "none"}, "notes_on_the_results": {"notes": ["The plasma frequency is 7.19 eV along c, 4.54 along a and 4.40 along b, with a root mean square of 5.52. On their own k-mesh, these sums have 0.40 states per eV and atom at the Fermi level.", "The resistivity times λ is 10.5 × 10⁻¹⁶ Ω m² along c, 21.2 along a and 22.4 along b, with a harmonic mean of 16.0."]}, "run_times": {"this_property": ["r²SCAN single point with band energies, 10 runs (9 atoms, 180 k-points): from 6 s (bands at 64 k-points) to 27 s (bands at 1,256 k-points) on 16 vCPUs, summing to 3.2 min.", "BoltzTraP2, band interpolation and Boltzmann transport, 5 runs (9 atoms): from 7 s (8 bands, 64 irreducible k-points) to 51 s (9 bands, 2,511 irreducible k-points) on 4 vCPUs (AMD EPYC), summing to 1.7 min.", "Together these used 58 vCPU-minutes."]}}